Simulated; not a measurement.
{"formula": "Nb12VAl3", "space_group": "Pmmm", "property": "orbital make-up of the electronic states", "method": {"name": "r²SCAN, with Löwdin's projections of the states", "program": "our DFT code", "known_error": "In our tests on 61 crystals, our DFT code and VASP agreed within 0.05 eV on a centre and 1 point on a share nine times in ten, but another choice of orbitals often changes a share by 10 to 60% of itself, and typically moves a centre by 0.1 eV, or by 0.3 for an early metal's d and 0.7 for a metal's p."}, "notes": ["Our DFT code projects the states on free atoms' orbitals, made orthogonal by Löwdin's method, and our own script averages over energy, so counts and shares are approximate.", "A shell's centre is the mean energy of the middle 80% of its filled states, over all its element's atoms, and its marks are the means around their 10% and 90% points. Its count includes its share of the bonds, so a formally empty shell has one too.", "Energies are from the Fermi level, and states are counted down to −17 eV. A shell may have gaps between its marks, so its centre is a mean and needn't be a level. Weight in a distant band can pull a mark far out, and the centre too.", "Densities of states are of both spins, and are converged to about 5%, except beside narrow peaks and in dips. Those at the Fermi level are averaged over about 0.1 eV, so beside a steep edge they take in its tail.", "The rest of the states lies in shells that aren't named, such as most elements' outer s, or in no orbital, as between the atoms. Most metals' empty p shells aren't projected on, so their neighbours' counts and shares take in part of that weight.", "The remaining notes are on the crystal's structure and ground state.", "r²SCAN can give a metal moments that are too large, or that the real one lacks, and can choose the wrong order."], "caution": "The crystal's structure or ground state is in some doubt; see the notes after the results.", "structure": {"cell": {"a": 5.168, "b": 5.206, "c": 10.323}, "sites": [["Nb", "2i", 0.2546, 0, 0], ["Nb", "2j", 0.2557, 0, 0.5], ["Nb", "2r", 0, 0.5, 0.123], ["Nb", "2r", 0, 0.5, 0.3749], ["Nb", "4v", 0.5, 0.2549, 0.2481], ["V", "1f", 0.5, 0.5, 0], ["Al", "1h", 0.5, 0.5, 0.5], ["Al", "2q", 0, 0, 0.2507]], "relaxed_in": "r²SCAN", "starting_structure": "a calculated one from the Alexandria database"}, "values": {"filled_shells": {"Nb 4d": {"electrons_per_atom": 4.3, "centre_eV": -1.82, "lower_mark_eV": -3.7, "upper_mark_eV": -0.4}, "V 3d": {"electrons_per_atom": 3.8, "centre_eV": -1.26, "lower_mark_eV": -2.9, "upper_mark_eV": -0.3}, "Al 3p": {"electrons_per_atom": 2.2, "centre_eV": -2.43, "lower_mark_eV": -4.1, "upper_mark_eV": -0.7}}, "states_at_the_fermi_level_per_eV_per_atom": 1.05, "mean_states_per_eV_per_atom_in_ranges_from_the_fermi_level": {"−1.5 to 0 eV": 1.13, "−0.3 to 0 eV": 1.13, "0 to 0.3 eV": 1.06, "0 to 1.5 eV": 0.69}, "shares_at_the_fermi_level_percent": {"Nb 4d": 79, "V 3d": 6, "Al 3p": 5, "the rest": 10}, "states_at_the_fermi_level_per_eV_per_atom_of_its_element": {"Nb 4d": 1.11, "V 3d": 0.94, "Al 3p": 0.29}}, "ground_state": {"method": "r²SCAN", "program": "our DFT code", "energy_above_hull_meV_per_atom": 22, "magnetic_order": "ferromagnetic", "kind_of_order_is_decided_in_this_method": false}, "notes_on_the_results": {"notes": ["Within 1.5 eV of the Fermi level the density of states, per eV and atom and averaged over about 0.1 eV, is highest (1.23) at −1.10 eV. Within 1.5 eV of the Fermi level it is lowest (0.44) at +0.65 eV.", "The remaining notes are on the crystal's structure and ground state.", "The magnetic order is undecided, since the lowest states are too close to rank with confidence."]}, "run_times": {"this_property": ["Our DFT code, r²SCAN single point with density of states (16 atoms, 196 k-points, 1,183-point k-mesh for the density of states, spin-polarised): 1.9 min on 16 vCPUs (AMD EPYC)."]}}